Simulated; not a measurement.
{"formula": "Ge7Si9", "space_group": "P1", "property": "relaxed structure and formation energy", "method": {"name": "r²SCAN", "program": "dft", "known_error": "On alloys and other crystals with few anions or none in our tests, it missed measured formation enthalpies by 0.05 eV per atom and volumes by 1.5% on average. Its competing phases and elements may have used any of our builds. Put on one zero, their energies agreed within 0.13 meV per atom in nine of ten, but about one magnetic run in fifty ended in another state."}, "notes": ["A learned potential took the relaxation's first steps, and DFT finished it. No distortion of lower symmetry was looked for, except any that an order of spins or orbitals brings, so the crystal may be unstable against one.", "The hull is built from a list of measured and predicted phases of these elements, in the same method. Most of those were relaxed by a learned potential and then loosely by DFT, which in a few left the potential's cell as it was.", "A label such as Ge1 counts that element's sites, in the structure's order.", "The formation energy is relative to diamond Ge and diamond Si.", "Our list of phases has no other structure of this formula, so none was compared."], "values": {"formation_energy_eV_per_atom": 0.008, "energy_above_hull_meV_per_atom": 8, "cohesive_energy_eV_per_atom": 4.31, "band_gap_eV": 0.72, "gap_is_direct": false, "least_direct_gap_eV": 0.78, "density_g_per_cm3": 3.73, "volume_Å3_per_atom": 21.2, "magnetic_order": "none", "dimensions_of_bonding": 3, "is_polar": true, "nearest_neighbours_Å": {"Si–Si": 2.35, "Ge–Si": 2.39}, "neighbours": {"Ge1, Ge2, Ge8, Ge11, Ge12 and Ge14": "3 Si at 2.39 to 2.42 Å and 1 Ge at 2.44 to 2.46 Å", "Ge3": "4 Si (2 at 2.40 and 2 at 2.41 Å) [tetrahedron]", "Ge4, Ge7, Ge10 and Ge13": "1 Si at 2.39 Å and 3 Ge at 2.43 to 2.45 Å", "Ge5, Ge6 and Ge9": "2 Si at 2.39 to 2.40 Å and 2 Ge at 2.44 to 2.46 Å", "Si1, Si2, Si3, Si4, Si5, Si12, Si13, Si14 and Si15": "2 Si at 2.35 to 2.38 Å and 2 Ge at 2.39 to 2.41 Å", "Si6 and Si16": "1 Si at 2.36 Å and 3 Ge at 2.39 to 2.41 Å", "Si7, Si8, Si9 and Si10": "3 Si at 2.35 to 2.38 Å and 1 Ge at 2.40 to 2.42 Å", "Si11 and Si17": "4 Si at 2.36 to 2.38 Å [tetrahedron]", "Si18": "4 Ge (3 at 2.39 and 1 at 2.40 Å) [tetrahedron]"}, "lowest_mixture_of_other_formulas": [{"formula": "Si", "share_of_atoms": 0.562}, {"formula": "Ge", "share_of_atoms": 0.438}], "energy_above_that_mixture_meV_per_atom": 8}, "structure": {"cell": {"a": 5.534, "b": 7.828, "c": 15.657, "alpha": 90, "beta": 90.01, "gamma": 90}, "sites": [["Ge", "1a", 0, 0, 0], ["Ge", "1a", 0.0008, 0.4954, 0], ["Ge", "1a", 0.0038, 0.9988, 0.4995], ["Ge", "1a", 0.0081, 0.4955, 0.7524], ["Ge", "1a", 0.2552, 0.0024, 0.1283], ["Ge", "1a", 0.2546, 0.493, 0.1284], ["Ge", "1a", 0.2577, 0.4944, 0.6245], ["Ge", "1a", 0.5009, 0.7491, 0.8777], ["Ge", "1a", 0.506, 0.7523, 0.6238], ["Ge", "1a", 0.5087, 0.7475, 0.1265], ["Ge", "1a", 0.7495, 0.2432, 0.7512], ["Ge", "1a", 0.7615, 0.7475, 0.2543], ["Ge", "1a", 0.7608, 0.7522, 0.7512], ["Ge", "1a", 0.9979, 0.4968, 0.4981], ["Si", "1a", 0.0063, 0.0016, 0.2539], ["Si", "1a", 0.0068, 0.4938, 0.2538], ["Si", "1a", 0.0131, 1.0001, 0.7509], ["Si", "1a", 0.2525, 0.0011, 0.6259], ["Si", "1a", 0.2526, 0.0014, 0.8754], ["Si", "1a", 0.2579, 0.4942, 0.8767], ["Si", "1a", 0.2584, 0.4962, 0.375], ["Si", "1a", 0.259, 0.9993, 0.375], ["Si", "1a", 0.4992, 0.748, 0.3766], ["Si", "1a", 0.5001, 0.2464, 0.8777], ["Si", "1a", 0.5043, 0.2475, 0.3753], ["Si", "1a", 0.505, 0.2435, 0.6236], ["Si", "1a", 0.5134, 0.2479, 0.1279], ["Si", "1a", 0.7453, 0.2475, 0.0013], ["Si", "1a", 0.7474, 0.2462, 0.4994], ["Si", "1a", 0.751, 0.7492, 0.498], ["Si", "1a", 0.7573, 0.2479, 0.2528], ["Si", "1a", 0.7553, 0.7478, 0.0013]], "relaxed_in": "r²SCAN", "before_relaxation": {"source": "a calculated one from the Open Quantum Materials Database", "space_group": "P1", "cell": {"a": 5.577, "b": 7.885, "c": 15.768, "alpha": 90, "beta": 90.01, "gamma": 90}, "sites": [["Ge", "1a", 0, 0, 0], ["Ge", "1a", 0.0003, 0.4948, 0.0005], ["Ge", "1a", 0.0044, 0.9988, 0.5011], ["Ge", "1a", 0.0083, 0.4952, 0.7543], ["Ge", "1a", 0.2543, 0.003, 0.1292], ["Ge", "1a", 0.2539, 0.4919, 0.1294], ["Ge", "1a", 0.2584, 0.4931, 0.6261], ["Ge", "1a", 0.4996, 0.7489, 0.8789], ["Ge", "1a", 0.5056, 0.7527, 0.6248], ["Ge", "1a", 0.5086, 0.7473, 0.1268], ["Ge", "1a", 0.75, 0.2422, 0.7527], ["Ge", "1a", 0.761, 0.7473, 0.2555], ["Ge", "1a", 0.7608, 0.7527, 0.7525], ["Ge", "1a", 0.9985, 0.4961, 0.499], ["Si", "1a", 0.0055, 0.0022, 0.2553], ["Si", "1a", 0.0058, 0.4926, 0.2551], ["Si", "1a", 0.0143, 0.9999, 0.7523], ["Si", "1a", 0.2526, 0.0016, 0.6278], ["Si", "1a", 0.2535, 0.002, 0.8759], ["Si", "1a", 0.2592, 0.4929, 0.878], ["Si", "1a", 0.2589, 0.4956, 0.3756], ["Si", "1a", 0.2591, 0.9992, 0.376], ["Si", "1a", 0.4986, 0.7478, 0.3781], ["Si", "1a", 0.5002, 0.2459, 0.8791], ["Si", "1a", 0.5043, 0.2471, 0.3764], ["Si", "1a", 0.5059, 0.2423, 0.6249], ["Si", "1a", 0.5145, 0.2476, 0.1284], ["Si", "1a", 0.7448, 0.2471, 0.0019], ["Si", "1a", 0.7463, 0.2458, 0.5006], ["Si", "1a", 0.7511, 0.749, 0.4991], ["Si", "1a", 0.7559, 0.2475, 0.2537], ["Si", "1a", 0.7558, 0.7477, 0.0017]]}}, "notes_on_the_results": {"notes": ["No moments survive from a start with parallel spins.", "The band gap is indirect, from Γ to a point near k = (0, 0.21, −0.42). At their nearest, the two edges' k-points lie 0.24 Å⁻¹ apart. The least direct gap lies at Γ. Here k is in the reciprocal axes of the conventional cell.", "At its size, the gap in r²SCAN is typically 20 to 40% too narrow, by our tests, and can be under half the real one."]}, "run_times": {"relaxation_and_ground_state": ["The learned potential PET-MAD, first guess at the structure, which DFT may not use (32 atoms): 16 s on 4 vCPUs (AMD EPYC).", "r²SCAN single point, 2 runs (32 atoms): 17 s (12 k-points, spin-polarised) and 34 s (60 k-points) on 16 vCPUs (AMD EPYC).", "r²SCAN relaxation (32 atoms, 30 k-points, 5 steps): 31 s on 16 vCPUs (AMD EPYC).", "r²SCAN single point with band energies, 2 runs (32 atoms, 32 k-points): 54 s (bands at 68 k-points) and 73 s (bands at 104 k-points) on 16 vCPUs (AMD EPYC).", "Together these used 57 vCPU-minutes."]}}